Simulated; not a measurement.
{"formula": "Cs2Sn2Se2S", "space_group": "C2/m", "property": "electric field gradients and quadrupole couplings", "method": {"name": "r²SCAN+rVV10", "program": "dft", "known_error": "In our tests on 74 crystals, 83 quadrupole couplings of various elements lay typically 10% from the measured ones, and within 25% four times in five, though small ones can be far off."}, "notes": ["The gradients are for atoms at rest. Vzz is the tensor's principal value of largest size. A coupling is the size of eQVzz/h, for the isotope's tabulated quadrupole moment Q (Stone, IAEA, INDC(NDS)-0833, 2021).", "Spin–orbit coupling is left out, which can move the gradients at and beside Sn. In our tests it moved some heavy elements' by next to nothing, and Bi's in Bi₂Se₃ by over half."], "caution": "Some of these results are doubtful; see the notes after them.", "values": {"sites": {"Cs": {"Vzz_1e21_V_per_m2": -7.0, "asymmetry": 0.82, "isotope": "133Cs", "quadrupole_coupling_size_MHz": 0.58, "highest_NQR_line_MHz": 0.115}, "Sn": {"Vzz_1e21_V_per_m2": -8.17, "asymmetry": 0.16}, "Se": {"Vzz_1e21_V_per_m2": -18.3, "asymmetry": 0.59}, "S": {"Vzz_1e21_V_per_m2": 15.9, "asymmetry": 0.15, "Vzz_axis": "towards a neighbouring Sn", "isotope": "33S", "quadrupole_coupling_size_MHz": 26.6, "highest_NQR_line_MHz": 13.4}}}, "structure": {"cell": {"a": 13.968, "b": 4.073, "c": 10.198, "beta": 124.18}, "sites": [["Cs", "4i", 0.457, 0, 0.686], ["Sn", "4i", 0.2153, 0, 0.1093], ["Se", "4i", 0.1978, 0, 0.6748], ["S", "2a", 0, 0, 0]], "relaxed_in": "r²SCAN+rVV10", "starting_structure": "a calculated one from the Alexandria database"}, "ground_state": {"method": "r²SCAN+rVV10", "program": "dft", "energy_above_hull_meV_per_atom": 38, "magnetic_order": "none"}, "notes_on_the_results": {"notes": ["By Löwdin's projections, S's p orbital along the axis of Vzz holds 1.29 electrons, and the two across it 1.71 each on average. These counts move charge from anions to cations, so they compare only between sites with like neighbours, and to about 0.03 electron. In our tests such counts followed large changes of a gradient, but not always those of about 10%.", "Where the asymmetry is near 1, Vzz's sign and axis say little.", "The remaining notes are on the crystal's structure and ground state.", "At its size, the gap in r²SCAN+rVV10 is typically 20 to 40% too narrow, by our tests, and can be under half the real one."]}, "run_times": {"this_property": ["r²SCAN+rVV10 single point with electric field gradients (7 atoms, 180 k-points): 30 s on 4 vCPUs (Intel Xeon).", "r²SCAN+rVV10 single point (7 atoms, 180 k-points): 43 s on 4 vCPUs (Intel Xeon).", "Together these used 4.9 vCPU-minutes."]}}